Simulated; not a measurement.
{"formula": "Ag2NiGeS4", "space_group": "P1", "property": "Bader charges", "method": {"name": "r²SCAN, with Bader's analysis of the density", "program": "our DFT code", "known_error": "In our tests on over 100 crystals, our DFT code's and VASP's mean charges of an element differed by 0.01 e in the median, and by about 0.3 e at most, in perchlorates, where our DFT code's match a calculation with all the electrons."}, "notes": ["A Bader charge is not an oxidation state: in a salt it's usually smaller, and in an alloy it also counts how the atoms share the space.", "Our own script averages the atoms' charges, and gives any maximum of the density on a bond between two like atoms of a non-metal or metalloid to those atoms.", "The remaining notes are on the crystal's structure and ground state.", "r²SCAN can choose the wrong magnetic order, or give one to a crystal that really has none."], "caution": "The crystal's structure or ground state is in some doubt; see the notes after the results.", "values": {"mean_charges_e": {"Ag": 0.45, "Ni": 0.81, "Ge": 1.39, "S": -0.78}, "mean_basin_volumes_Å3": {"Ag": 21.3, "Ni": 13.0, "Ge": 13.2, "S": 24.4}}, "structure": {"cell": {"a": 5.57, "b": 5.733, "c": 6.434, "alpha": 65.39, "beta": 65.17, "gamma": 89}, "sites": [["Ag", "1a", 0, 0, 0], ["Ag", "1a", 0.2434, 0.7307, 0.5095], ["Ni", "1a", 0.4709, 0.5103, 0.0043], ["Ge", "1a", 0.7534, 0.2592, 0.4972], ["S", "1a", 0.129, 0.1624, 0.2597], ["S", "1a", 0.4332, 0.8983, 0.7351], ["S", "1a", 0.6402, 0.5928, 0.2361], ["S", "1a", 0.8236, 0.3782, 0.7605]], "relaxed_in": "r²SCAN", "starting_structure": "a calculated one from the Alexandria database"}, "ground_state": {"method": "r²SCAN", "program": "our DFT code", "energy_above_hull_meV_per_atom": 16, "magnetic_order": "antiferromagnetic"}, "notes_on_the_results": {"notes": ["The remaining notes are on the crystal's structure and ground state.", "The crystal's relaxation began in space group I-4 with 8 atoms in the primitive cell, and didn't keep that symmetry.", "Without a U, the gap in r²SCAN of a compound with moments on an open d shell can be several times too narrow."]}, "run_times": {"this_property": ["Our DFT code, r²SCAN single point with Bader charges (16 atoms, 140 k-points, spin-polarised): 2.0 min on 16 vCPUs (AMD EPYC)."]}}